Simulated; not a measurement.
{"formula": "Ra2Am(BO3)2", "space_group": "C2/m", "property": "plasma frequency and Fermi velocity", "method": {"name": "r²SCAN", "program": "The DFT code and BoltzTraP2 26.3.1", "known_error": "In our tests on 28 metals, its plasma frequencies missed the measured ones by 13% in the median and were mostly too high, most of all in the magnets Fe and FeSn, at 1.7 and 2.6 times the measured."}, "notes": ["BoltzTraP2 interpolated the bands from 922 irreducible k-points. The sums over the Fermi surface are at 300 K, without spin–orbit coupling. The plasma frequency is Drude's, unscreened. All electrons are taken to have one mean free path λ, which isn't calculated. Correlations that make electrons heavier are left out.", "In reality an actinide's 5f bands are much changed by spin–orbit coupling and by correlation, which are left out, so these figures are only a rough guide wherever those bands reach the Fermi level.", "These are the figures of the magnetic order that is given, and can change much with that order.", "The remaining notes are on the crystal's structure and ground state.", "Nearly all the compounds of Am and Ra from which the hull is built are copies of like elements' compounds, so a missing competing phase is likelier than usual.", "A partly filled 5f shell has several states in r²SCAN, and a calculation can end in one that is up to 0.1 eV per atom above the lowest, with another gap and another ranking of the magnetic orders. In our tests against measurement, r²SCAN bound trivalent americium too weakly, by about 0.8 eV for each Am atom, and tetravalent by 0.4. So it can make americium divalent where it really isn't.", "The ground state's moments on americium are the spins alone, without the orbital moments that spin–orbit coupling brings. In trivalent americium, the usual kind, the orbital moment cancels the spin, so americium may really have no moment.", "r²SCAN can give a metal moments that are too large, or that the real one lacks, and can choose the wrong order."], "caution": "Some of these results are doubtful; see the notes after them.", "structure": {"cell": {"a": 10.068, "b": 5.571, "c": 7.049, "beta": 120.08}, "sites": [["Ra", "4i", 0.2095, 0, 0.6862], ["Am", "2a", 0, 0, 0], ["B", "4i", 0.4421, 0, 0.2491], ["O", "4i", 0.2855, 0, 0.1711], ["O", "8j", 0.0212, 0.2848, 0.2844]], "relaxed_in": "r²SCAN", "starting_structure": "a guess, made by putting other elements into another crystal's structure, with its cell estimated from like compounds, by learned potentials and a fit to DFT's volumes"}, "values": {"plasma_frequency_eV": 0.47, "rms_fermi_velocity_1e5_m_per_s": 1.5, "resistivity_times_mean_free_path_1e-16_ohm_m2": 548, "lowest_plasma_frequency_eV": 0.4, "highest_plasma_frequency_eV": 0.5, "resistivity_times_mean_free_path_along_best_axis_1e-16_ohm_m2": 333, "resistivity_times_mean_free_path_along_worst_axis_1e-16_ohm_m2": 923, "spin_polarisation_of_current_percent": 99}, "ground_state": {"method": "r²SCAN", "program": "dft", "energy_above_hull_meV_per_atom": 4, "magnetic_order": "ferromagnetic", "kind_of_order_is_decided_in_this_method": false}, "notes_on_the_results": {"notes": ["The plasma frequency is 0.50 eV along b, 0.49 at 16° from the normal to the ab plane and 0.40 at 16° from a, with a root mean square of 0.47.", "The resistivity times λ is 333 × 10⁻¹⁶ Ω m² along b, 720 at 21° from the normal to the ab plane and 923 at 3° from [10−1], with a harmonic mean of 548.", "The mean plasma frequency is 0.47 eV for the majority spin and 0.03 eV for the minority spin, which add in squares. In these sums the two spins have 0.06 and 0.00 states per eV and atom. With one relaxation time, the current's spin polarisation is 99%, in favour of the majority spin.", "In this method it has few carriers, whose number rests on a slight overlap of the bands, so these figures are only rough.", "The remaining notes are on the crystal's structure and ground state.", "The magnetic order is undecided, since the lowest states are too close to rank with confidence.", "r²SCAN puts the filled 5f levels of americium too high and the empty ones too low, which can close a gap, and then makes its magnetic order unreliable. Such salts are usually insulators, so the real crystal may well have a gap.", "Spin–orbit coupling takes the ground state's density of states at the Fermi level from 0.06 to 0.35 per eV per atom."]}, "run_times": {"this_property": ["r²SCAN single point with band energies, 5 runs (11 atoms, 480 k-points, spin-polarised): from 58 s (bands at 355 k-points) to 2.6 min (bands at 922 k-points) on 16 vCPUs (Intel Xeon), summing to 7.5 min.", "BoltzTraP2, band interpolation and Boltzmann transport, 3 runs (11 atoms, 8 bands): from 5 s (137 irreducible k-points) to 6 s (922 irreducible k-points) on 4 vCPUs (Intel Xeon), summing to 16 s.", "Together these used 2.0 vCPU-hours."]}}